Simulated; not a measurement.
{"formula": "Hf3C2N", "space_group": "P-3m1", "property": "electron–phonon coupling and superconductivity", "method": {"name": "Harmonic phonons and their coupling to the electrons by linear response in r²SCAN, without spin–orbit coupling, and then the isotropic Eliashberg equations, with an assumed μ* of 0.13, the conventional value (arXiv:cond-mat/9604124), which we take at the phonons' root mean square energy", "program": "dft", "known_error": "In our tests on 39 superconductors it gave 0.3 to 5.5 times the measured transition temperature, and typically 1.3 times, on 20 its λ was typically 1.5 times the value inferred from experiment, and a few metals that hardly superconduct, or don't, got transitions of up to 12 K."}, "notes": ["The mesh of phonons stands for a supercell 14 Å wide. The electrons' smearing of 0.4 eV, with which the phonons were calculated, can hide a weak charge-density wave. For the sums over the Fermi surface, the phonons and their coupling were interpolated onto a much denser mesh.", "With an eighth of the points on the mesh for the Fermi surface, λ comes out within 1%. The full mesh's density of states is within 3% of the converged one. The phonons' own mesh wasn't refined. At q = (0, 0, 0.5) and q = (0.5, 0, 0.5) in the reciprocal axes of the cell that is given, where a distortion would double the primitive cell, the phonons are merely interpolated, so an instability there could be missed.", "A transition temperature of zero means that none was found down to 0.1 K."], "caution": "The crystal's structure or ground state is in some doubt; see the notes after the results.", "structure": {"cell": {"a": 3.258, "c": 7.98}, "sites": [["Hf", "1a", 0, 0, 0], ["Hf", "2d", "1/3", "2/3", 0.3286], ["C", "2d", "1/3", "2/3", 0.8281], ["N", "1b", 0, 0, 0.5]], "relaxed_in": "r²SCAN", "starting_structure": "a calculated one, made by putting other elements into a structure from the Materials Project or the Crystallography Open Database and relaxing it with the learned potential PET-OMat"}, "values": {"electron_phonon_coupling_lambda": 0.29, "lambda_by_the_element_that_moves": {"Hf": 0.14, "C": 0.09, "N": 0.05}, "three_lowest_branches_share_of_lambda_percent": 13, "most_strongly_coupled_share_of_the_zone_that_gives_half_of_lambda_percent": 41, "superconducting_temperature_K": 0.0, "superconducting_temperature_at_other_mu_star_K": {"0.10": 0, "0.16": 0}, "superconducting_temperature_anisotropic_K": 0.0, "sommerfeld_coefficient_with_phonon_enhancement_mJ_per_K2_per_mol_of_formula_units": 2.6, "states_of_both_spins_at_fermi_level_per_eV_per_atom": 0.15, "plasma_energy_eV": 5.5, "root_mean_square_fermi_speed_1e6_m_per_s": 0.98, "coupling_weighted_logarithmic_mean_phonon_energy_meV": 35, "coupling_weighted_root_mean_square_phonon_energy_meV": 51, "lambda_times_mean_square_phonon_energy_meV2": 730, "phonon_energy_below_which_half_of_lambda_lies_meV": 49, "highest_phonon_energy_meV": 87}, "ground_state": {"method": "r²SCAN", "program": "dft", "energy_above_hull_meV_per_atom": 7, "magnetic_order": "none"}, "notes_on_the_results": {"notes": ["The remaining notes are on the crystal's structure and ground state.", "The crystal lies 7 meV per atom above another structure of this formula, one from Alexandria in space group Immm."]}, "run_times": {"this_property": ["r²SCAN single point, 2 runs (6 atoms): 3 s (144 k-points) and 16 s (1,125 k-points) on 4 vCPUs.", "r²SCAN relaxation (6 atoms, 576 k-points, 4 steps): 8 s on 4 vCPUs (AMD EPYC).", "r²SCAN DFPT electron–phonon coupling with its ground state, Boltzmann resistivity and Eliashberg equations (6 atoms, 288 k-points, 36-point q-mesh, 7,776-point fine k- and q-mesh): 38 min on 60 vCPUs (Intel Xeon).", "Together these used 38 vCPU-hours."]}}